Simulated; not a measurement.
{"material": "amorphous SiO₂/largely crystalline HfO₂ with an oxide layer of 75% Ga and 25% Mo", "family": "dipole layers between amorphous silica and largely crystalline hafnia", "design": {"dopant": "Mo", "codopant": "Ga", "share": 75}, "added_cations_1e14_per_cm2": {"Ga": 5.44, "Mo": 1.81}, "method": "Learned potentials made this structure. NEP89 quenched the two films, and PET-MAD relaxed them, and then, with every mass set to 25 u, melted the middle of the stack at 5000 K, held it at 3200 K for 4.5 ps, cooled it to 1400 K in 9 ps and then to 100 K, and relaxed it. r²SCAN at 500 eV (PAW, Γ point, dipole correction) then relaxed it for up to 12 steps, towards 0.12 eV/Å. Atoms tagged 0 stayed where the potentials put them, and those tagged 2 moved as one body. The undoped stacks' and crystalline oxides' values were calculated beforehand in the DFT code, with the same PAW files. A threshold shift is the vacuum step of a blank, which is the same stack with a layer of HfO₂, less this stack's.", "check_against_measurements": "This method missed its check: for six elements, differences between mean shifts were 0.32 V off, where 0.25 was allowed and predicting no change gives 0.44. That supports a large change's direction, and not its size. The other quantities are unchecked. No measured shift was compared for Ga. No measured shift was compared for Mo.", "limits": "There is no silicon channel, gate metal or fixed charge, and the layer was put at the interface by hand. The potentials have no explicit long-range electrostatics. PET-MAD's energies favour large dipoles more than r²SCAN's do, so it probably exaggerates differences between layers. The slab's free faces can set its gap. The melt's height is fixed by an assumed volume for each oxide, which the added thickness mostly repeats.", "note": "This is one small glass. Its step scatters from glass to glass by 0.6 to 1.2 V, depending on the layer, so only the mean of many is a prediction. A state's shares are as the DFT code divides it among the atoms, and another division would give other shares.", "zero_of_the_shifts": "The blank only adds HfO₂ to HfO₂, which should shift nothing, yet its vacuum step lies 0.26 ± 0.05 V from that of the stack with no layer, for an unknown cause. So the zero of these shifts is unsure by about that much, and those from the blank were mostly more negative than the measured ones.", "threshold_shift_of_all_cells_V": {"mean": 0.204, "standard_error": 0.068, "cells": 126, "mean_from_the_stack_with_no_layer": 0.467}, "r2SCAN": {"vacuum_step_hafnia_less_silica_eV": -0.33, "slab_gap_eV": 2.458, "highest_filled_state_shares": {"O": 0.95, "Si": 0.0, "Hf": 0.05, "Ga": 0.0, "Mo": 0.0}, "lowest_empty_state_shares": {"O": 0.38, "Si": 0.02, "Hf": 0.0, "Ga": 0.01, "Mo": 0.59}, "threshold_shift_V": -0.124, "largest_force_left_eV_per_angstrom": 0.079, "dopants": {"Ga": {"effective_coordination_number": 3.75, "oxygen_bond_angstrom": 1.842, "share_of_its_oxygens_on_Si": 0.15, "share_of_its_oxygens_on_Hf": 0.65}, "Mo": {"effective_coordination_number": 4.46, "oxygen_bond_angstrom": 1.828, "share_of_its_oxygens_on_Si": 0.4, "share_of_its_oxygens_on_Hf": 0.1}}, "Si_O_Si_bridges": 44, "oxygens_on_one_Si": 8, "O_O_bonds": 0}, "structure_from_the_learned_potentials": {"cell_angstrom": [10.5, 10.5, 30.0], "elements": "O O Si Si Si O O O Si O O Si O O Si O Si O Si Si O O O O O Si O Si O O O O Si O Si Si O O Si O O O O Si O O O O O O Si O O Si O O O O O O Si O Si O Si Si O O O Si Si O O O O O O O Hf O O Hf O Hf O Hf Hf O Hf O Hf Hf O O Hf O O O Hf O O O O O O Hf O O Hf O O Hf O O Hf O Hf O Hf O Hf Hf Hf O Hf O Hf O O O Hf O O O O O O O O O Hf O O Hf O O O Ga Ga O O O Ga O O O Mo O O O Mo O O Ga Ga O Ga", "tags": "11100011100110011011101000011110000000100010011110101111001111101011100022111121112122111221121122212221122111211111211112212211121212112211111211111111111111111111111", "positions_angstrom": [[5.193, 9.27, 11.102], [9.977, 1.399, 10.128], [0.482, 5.177, 11.016], [5.177, 0.056, 7.233], [10.236, 8.836, 7.619], [8.065, 0.122, 8.932], [1.331, 8.743, 20.063], [3.099, 9.019, 9.635], [10.37, 2.378, 11.358], [1.141, 4.42, 8.013], [4.697, 5.555, 6.053], [1.036, 5.361, 13.856], [0.857, 1.706, 12.487], [2.021, 5.082, 5.648], [1.091, 3.98, 6.446], [0.058, 9.705, 13.104], [3.952, 8.21, 10.831], [6.965, 6.523, 7.196], [9.313, 10.423, 9.924], [4.759, 5.227, 9.791], [1.073, 6.174, 9.864], [5.476, 10.496, 8.796], [8.114, 6.975, 9.555], [4.266, 1.364, 6.834], [8.49, 2.088, 7.203], [3.159, 6.142, 6.178], [2.283, 10.496, 5.863], [5.223, 0.228, 10.372], [1.408, 5.456, 12.288], [1.382, 10.356, 10.876], [7.015, 6.546, 11.81], [9.384, 10.019, 6.823], [2.674, 8.983, 6.376], [4.204, 9.258, 6.954], [2.622, 1.268, 6.846], [8.585, 3.684, 6.86], [8.774, 4.814, 8.04], [2.877, 6.382, 7.766], [2.522, 0.067, 9.752], [6.706, 0.15, 6.627], [2.934, 7.616, 5.494], [1.292, 8.655, 7.208], [7.321, 4.352, 13.211], [8.154, 0.487, 7.354], [1.854, 2.555, 6.268], [8.659, 10.086, 11.348], [3.246, 4.66, 9.661], [7.94, 2.198, 17.615], [5.108, 5.732, 13.528], [9.471, 7.399, 7.426], [6.252, 5.333, 12.501], [7.084, 4.106, 6.269], [9.3, 7.742, 11.995], [8.813, 3.734, 13.584], [6.09, 1.387, 11.122], [4.596, 6.809, 10.186], [10.009, 3.853, 6.013], [5.543, 4.683, 8.416], [3.091, 7.958, 12.195], [9.388, 5.392, 11.137], [9.062, 9.212, 12.643], [5.512, 4.478, 11.147], [1.24, 0.143, 12.472], [2.164, 1.002, 8.406], [8.46, 6.708, 11.107], [2.068, 5.464, 8.829], [2.078, 4.333, 14.588], [3.72, 0.921, 10.491], [0.641, 3.611, 10.656], [8.352, 6.4, 8.059], [6.032, 5.204, 6.943], [10.206, 9.215, 9.2], [9.396, 3.298, 22.861], [1.89, 10.158, 22.242], [1.741, 1.6, 20.619], [6.583, 7.318, 18.722], [8.674, 7.145, 17.178], [5.743, 0.153, 15.256], [3.333, 8.559, 22.691], [3.516, 7.641, 20.824], [7.783, 4.271, 20.977], [9.689, 5.614, 17.99], [9.974, 8.642, 24.506], [5.864, 3.653, 21.276], [1.921, 1.564, 24.167], [3.102, 1.522, 22.504], [4.447, 4.476, 14.928], [5.11, 5.657, 21.598], [1.604, 3.469, 16.488], [4.15, 3.34, 22.657], [8.707, 1.379, 22.656], [0.411, 0.03, 20.525], [9.727, 10.054, 19.042], [6.831, 4.714, 23.401], [5.897, 10.494, 21.526], [4.929, 9.488, 19.901], [9.787, 6.992, 22.62], [7.233, 7.705, 24.432], [5.958, 6.578, 23.48], [6.468, 2.661, 19.577], [9.901, 10.133, 22.366], [1.525, 3.514, 22.368], [2.002, 8.61, 24.321], [6.768, 1.887, 22.014], [10.232, 3.614, 18.854], [0.647, 6.885, 24.081], [1.744, 6.774, 22.382], [4.358, 1.494, 20.731], [5.748, 7.382, 20.516], [1.188, 5.972, 18.731], [1.913, 4.989, 24.39], [6.182, 3.556, 17.676], [7.373, 9.152, 20.61], [8.687, 2.848, 14.879], [8.328, 8.65, 18.857], [5.85, 5.296, 16.447], [8.74, 5.202, 22.622], [1.802, 9.309, 15.614], [1.118, 3.567, 20.303], [3.964, 8.04, 14.761], [0.741, 6.737, 20.539], [3.044, 5.135, 22.682], [0.533, 3.347, 24.061], [9.508, 7.147, 19.619], [8.403, 8.502, 23.027], [9.916, 1.382, 24.349], [3.207, 8.826, 19.174], [9.48, 1.654, 20.769], [0.434, 1.709, 16.604], [7.4, 10.295, 23.025], [3.291, 5.36, 18.589], [9.937, 5.172, 24.402], [8.805, 0.057, 15.639], [5.417, 8.35, 22.244], [7.407, 6.898, 21.944], [4.86, 1.815, 17.805], [3.962, 6.725, 23.742], [4.328, 10.483, 22.929], [5.014, 4.579, 19.165], [2.553, 0.134, 18.27], [8.44, 2.951, 19.508], [2.382, 3.209, 18.583], [10.342, 5.016, 21.095], [0.708, 10.232, 23.955], [0.173, 4.765, 16.49], [2.543, 5.03, 20.599], [2.871, 1.706, 15.829], [5.136, 2.614, 11.962], [1.754, 0.385, 16.532], [3.311, 4.64, 16.701], [4.347, 3.071, 13.418], [5.587, 3.014, 15.705], [9.076, 1.756, 16.261], [1.387, 6.919, 14.32], [7.244, 9.62, 17.364], [3.698, 7.263, 18.15], [7.21, 9.634, 15.556], [9.114, 2.873, 12.232], [7.904, 9.254, 13.735], [9.973, 4.878, 13.846], [2.498, 8.432, 14.098], [7.903, 4.677, 18.224], [6.652, 7.919, 15.546], [4.676, 1.45, 16.004], [3.517, 1.662, 19.047], [2.545, 10.226, 13.319], [6.838, 6.717, 16.965]]}, "structure_after_r2SCAN": {"cell_angstrom": [10.5, 10.5, 30.0], "elements": "O O Si Si Si O O O Si O O Si O O Si O Si O Si Si O O O O O Si O Si O O O O Si O Si Si O O Si O O O O Si O O O O O O Si O O Si O O O O O O Si O Si O Si Si O O O Si Si O O O O O O O Hf O O Hf O Hf O Hf Hf O Hf O Hf Hf O O Hf O O O Hf O O O O O O Hf O O Hf O O Hf O O Hf O Hf O Hf O Hf Hf Hf O Hf O Hf O O O Hf O O O O O O O O O Hf O O Hf O O O Ga Ga O O O Ga O O O Mo O O O Mo O O Ga Ga O Ga", "tags": "11100011100110011011101000011110000000100010011110101111001111101011100022111121112122111221121122212221122111211111211112212211121212112211111211111111111111111111111", "positions_angstrom": [[5.204, 9.262, 11.101], [10.016, 1.373, 10.08], [0.477, 5.134, 10.984], [5.177, 0.056, 7.233], [10.236, 8.836, 7.619], [8.065, 0.122, 8.932], [1.43, 8.524, 19.862], [3.133, 9.033, 9.609], [10.397, 2.338, 11.322], [1.141, 4.42, 8.013], [4.697, 5.555, 6.053], [1.019, 5.246, 13.825], [0.839, 1.65, 12.478], [2.021, 5.082, 5.648], [1.091, 3.98, 6.446], [0.077, 9.631, 13.077], [3.971, 8.204, 10.802], [6.965, 6.523, 7.196], [9.32, 10.418, 9.913], [4.761, 5.235, 9.777], [1.063, 6.164, 9.852], [5.476, 10.496, 8.796], [8.077, 6.962, 9.543], [4.266, 1.364, 6.834], [8.49, 2.088, 7.203], [3.159, 6.142, 6.178], [2.283, 10.496, 5.863], [5.246, 0.216, 10.37], [1.39, 5.412, 12.256], [1.412, 10.336, 10.866], [7.066, 6.519, 11.833], [9.384, 10.019, 6.823], [2.674, 8.983, 6.376], [4.204, 9.258, 6.954], [2.622, 1.268, 6.846], [8.585, 3.684, 6.86], [8.774, 4.814, 8.04], [2.877, 6.382, 7.766], [2.546, 0.074, 9.752], [6.706, 0.15, 6.627], [2.934, 7.616, 5.494], [1.292, 8.655, 7.208], [7.298, 4.254, 13.145], [8.154, 0.487, 7.354], [1.854, 2.555, 6.268], [8.687, 10.072, 11.339], [3.249, 4.67, 9.66], [7.993, 1.98, 17.447], [5.111, 5.667, 13.484], [9.471, 7.399, 7.426], [6.272, 5.302, 12.475], [7.084, 4.106, 6.269], [9.398, 7.697, 11.866], [8.805, 3.663, 13.505], [6.154, 1.365, 11.068], [4.629, 6.82, 10.144], [10.009, 3.853, 6.013], [5.543, 4.683, 8.416], [3.089, 7.904, 12.132], [9.375, 5.322, 11.053], [9.103, 9.125, 12.58], [5.539, 4.481, 11.098], [1.256, 0.091, 12.468], [2.164, 1.002, 8.406], [8.482, 6.658, 11.073], [2.068, 5.464, 8.829], [2.048, 4.152, 14.462], [3.749, 0.93, 10.486], [0.676, 3.569, 10.628], [8.352, 6.4, 8.059], [6.032, 5.204, 6.943], [10.206, 9.215, 9.2], [9.5, 3.075, 22.661], [1.994, 9.936, 22.043], [1.867, 1.38, 20.404], [6.694, 7.107, 18.541], [8.756, 6.948, 16.978], [5.714, -0.073, 15.12], [3.437, 8.336, 22.491], [3.602, 7.436, 20.627], [7.88, 4.054, 20.773], [9.761, 5.418, 17.827], [10.079, 8.42, 24.306], [5.96, 3.433, 21.085], [2.025, 1.341, 23.968], [3.206, 1.3, 22.305], [4.498, 4.32, 14.834], [5.207, 5.447, 21.405], [1.609, 3.298, 16.35], [4.254, 3.118, 22.457], [8.812, 1.157, 22.457], [0.526, -0.188, 20.326], [9.843, 9.853, 18.831], [6.936, 4.492, 23.202], [6.006, 10.276, 21.334], [5.018, 9.274, 19.719], [9.891, 6.77, 22.42], [7.338, 7.483, 24.232], [6.062, 6.356, 23.281], [6.572, 2.422, 19.397], [10.005, 9.911, 22.166], [1.63, 3.292, 22.168], [2.106, 8.388, 24.121], [6.887, 1.668, 21.812], [10.328, 3.399, 18.633], [0.751, 6.662, 23.881], [1.848, 6.551, 22.182], [4.471, 1.294, 20.55], [5.851, 7.159, 20.329], [1.294, 5.72, 18.557], [2.017, 4.767, 24.19], [6.269, 3.315, 17.507], [7.481, 8.949, 20.403], [8.718, 2.756, 14.784], [8.436, 8.454, 18.664], [5.923, 5.082, 16.299], [8.845, 4.979, 22.422], [1.782, 9.152, 15.545], [1.201, 3.352, 20.111], [3.963, 7.918, 14.7], [0.851, 6.531, 20.344], [3.148, 4.912, 22.482], [0.637, 3.124, 23.862], [9.622, 6.957, 19.415], [8.507, 8.279, 22.828], [10.021, 1.159, 24.149], [3.316, 8.611, 18.975], [9.625, 1.458, 20.579], [0.448, 1.536, 16.432], [7.504, 10.073, 22.825], [3.395, 5.145, 18.429], [10.041, 4.95, 24.202], [8.779, -0.087, 15.401], [5.522, 8.127, 22.044], [7.51, 6.684, 21.739], [4.913, 1.605, 17.645], [4.067, 6.503, 23.543], [4.433, 10.26, 22.729], [5.106, 4.336, 19.006], [2.618, -0.067, 18.122], [8.537, 2.734, 19.324], [2.464, 3.005, 18.405], [10.434, 4.806, 20.888], [0.813, 10.009, 23.755], [0.224, 4.652, 16.283], [2.644, 4.798, 20.413], [2.886, 1.547, 15.693], [5.185, 2.606, 11.86], [1.782, 0.237, 16.423], [3.345, 4.455, 16.543], [4.318, 2.997, 13.279], [5.622, 2.808, 15.537], [9.104, 1.563, 16.079], [1.407, 6.79, 14.294], [7.327, 9.442, 17.202], [3.825, 7.04, 17.984], [7.203, 9.441, 15.403], [9.108, 2.826, 12.142], [7.894, 9.023, 13.602], [9.93, 4.837, 13.748], [2.494, 8.312, 14.04], [7.986, 4.461, 18.045], [6.66, 7.721, 15.414], [4.687, 1.264, 15.847], [3.58, 1.456, 18.897], [2.552, 10.148, 13.304], [6.928, 6.502, 16.792]]}, "run_times": ["melt and quench of 2 cells with the learned potential PET-MAD, 64 runs (167 atoms): 2,276 to 6,122 s each on 4 vCPUs (AMD EPYC, Intel Xeon).", "r²SCAN relaxation, 128 runs (167 atoms): 87 to 890 s each on 16 vCPUs (AMD EPYC, Intel Xeon).", "HSE06 single point, 4 runs (167 atoms): 673 to 1,024 s each on 16 vCPUs (AMD EPYC, Intel Xeon)."]}